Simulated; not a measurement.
{"formula": "OsB2", "space_group": "Pmmn", "property": "a first look at the mean thermal expansion and, from orthorhombic up, each axis's", "method": {"name": "quasi-harmonic phonons in a learned potential, starting from the crystal as relaxed in r²SCAN", "program": "the learned potential PET-MAD", "settings": {"potential": "PET-MAD"}, "run_in": "PET-MAD", "by_quantity": ["bulk modulus: PET-MAD, Reuss's bound at 300 K, on a structure that the potential relaxed and DFT didn't", "Grüneisen parameter: PET-MAD, quasi-harmonic to first order, on a structure that the potential relaxed and DFT didn't, at 300 K", "heat capacity: PET-MAD, quasi-harmonic to first order, at constant pressure, on a structure that the potential relaxed and DFT didn't, at 300 K", "linear thermal expansion: PET-MAD, quasi-harmonic to first order, on a structure that the potential relaxed and DFT didn't, at 300 K; a mean over directions", "mean linear thermal expansion: PET-MAD, quasi-harmonic to first order, on a structure that the potential relaxed and DFT didn't; a mean over directions"], "in_general": "The potential, not DFT, relaxes the crystal, whose phonons are calculated with it pulled and pushed. Grüneisen's relation gives the expansion, at the volume of 0 K. A potential's phonons can change erratically with strain. Which axis expands most is often wrong. The potential gives the forces and stresses. Our own scripts relax the crystal and take its compliance and force constants by finite differences, phonopy interpolates those, and the scripts sum over the modes.", "caveats": ["This first-order formula was chosen here over the full quasi-harmonic one because it matched measured expansions better, and this crystal may have been among those compared."]}, "caution": "Some of these results are doubtful; see the notes after them.", "values": {"mean_linear_thermal_expansion_at_300_K_by_a_learned_potential_in_10⁻⁶/K": 4.4, "mean_linear_thermal_expansion_from_300_to_1000_K_by_a_learned_potential_in_10⁻⁶/K": 5.8, "mean_Grüneisen_parameter_at_300_K_by_a_learned_potential": 1.17, "thermal_pressure_coefficient_at_300_K_by_a_learned_potential_in_MPa/K": 3.51, "Reuss_bulk_modulus_at_300_K_by_a_learned_potential_in_GPa": "265.3 (and 270.8 at 0 K without vibrations)", "heat_capacity_at_constant_pressure_at_300_K_by_a_learned_potential_in_J/(K·mol_of_atoms)": 16.8, "thermal_expansion_along_a_at_300_K_by_a_learned_potential_in_10⁻⁶/K": 2.5, "thermal_expansion_along_b_at_300_K_by_a_learned_potential_in_10⁻⁶/K": 6.2, "thermal_expansion_along_c_at_300_K_by_a_learned_potential_in_10⁻⁶/K": 4.4}, "structure": {"origin_choice": 2, "cell": {"a": 2.876, "b": 4.683, "c": 4.075}, "sites": [["Os", "2a", 0.25, 0.25, 0.1561], ["B", "4e", 0.25, 0.0557, 0.6388]], "relaxed_in": "r²SCAN", "starting_structure": "a measured one from the Crystallography Open Database"}, "notes_on_the_results": {"notes": ["Thermal expansion, quasi-harmonic to first order, in the learned potential PET-MAD, which learned r²SCAN. The potential itself relaxed the crystal, to 9.21 Å³ per atom, and every value here is for that structure, which DFT didn't relax. The phonons are on a dense mesh, with the crystal pulled and pushed a little. The axes are those of its cell in Pmmn, with a = 2.90, b = 4.69 and c = 4.07 Å. The values along them are very unsure: the length of our pulls alone can part two equivalent directions by 10 × 10⁻⁶/K, as it did when hcp Zr was treated as orthorhombic. It leaves out electrons, spins, defects, melting and other changes of phase, and any anharmonicity beyond the modes' shift with strain.", "At 300 K the mean linear coefficient is 4.4 × 10⁻⁶/K: 2.5 along a, 6.2 along b and 4.4 along c. The mean coefficient is 1.7 at 100 K, 3.2 at 200 K, 5.1 at 400 K, 5.6 at 500 K, 6.0 at 700 K, 6.3 at 1000 K and 6.4 at 1300 K, and averages 5.8 from 300 to 1000 K. The modes and the stiffness are kept as at 0 K, so a real crystal's coefficient usually rises further when hot.", "At 300 K the coefficient is the mean Grüneisen parameter, 1.17, times the heat capacity, 3.00 J/(K cm³), over three times the bulk modulus, 266.6 GPa by Reuss's bound, all at the volume that zero-point motion gives at 0 K. The first two multiply to the thermal pressure coefficient, by which the pressure rises at fixed volume: 3.51 MPa/K.", "The lowest third of the modes, at 149 cm⁻¹ on average and with 98% of their kinetic energy on Os, have a Grüneisen parameter of 1.18, and add 2.1 × 10⁻⁶/K to the mean coefficient. For the middle third (516 cm⁻¹, 98% on B) those are 1.10 and 1.3, and for the highest (680 cm⁻¹, 99% on B) 1.25 and 1.0.", "If the cell were held, the thermal pressure would grow by 2.69 along a, 3.81 along b and 4.29 along c, in MPa/K. The compliances that turn that into strain, at the volume of 0 K, are S₁₁ = 2.39, S₂₂ = 2.85, S₃₃ = 1.57, S₁₂ = −0.89, S₁₃ = −0.11 and S₂₃ = −0.53 per TPa.", "Zero-point motion changes the static crystal's volume by +0.64%, and warming to 300 K by a further +0.21%. That takes the bulk modulus from the static crystal's 270.8 GPa to 265.3. The heat capacity at 300 K is 16.7 J/(K·mol of atoms) at constant volume, and 16.8 at constant pressure."], "on_the_method": {"caveats": ["The phonons are on a dense mesh, with the crystal pulled and pushed a little. The axes are those of its cell in Pmmn, with a = 2.90, b = 4.69 and c = 4.07 Å. The values along them are very unsure: the length of our pulls alone can part two equivalent directions by 10 × 10⁻⁶/K, as it did when hcp Zr was treated as orthorhombic. It leaves out electrons, spins, defects, melting and other changes of phase, and any anharmonicity beyond the modes' shift with strain."]}}, "run_times": {"this_calculation": ["The learned potential PET-MAD, relaxation (6 atoms): 15 s on 4 vCPUs (AMD EPYC).", "The learned potential PET-MAD, relaxation, and quasi-harmonic phonons in supercells (6-atom unit cell): 3.1 min on 4 vCPUs (AMD EPYC).", "Together these used 13 vCPU-minutes."]}}